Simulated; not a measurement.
{"formula": "La4AsPTe2", "space_group": "P2/m", "property": "Bader charges", "method": {"name": "r²SCAN+rVV10, with Bader's analysis of the density", "program": "our DFT code", "known_error": "In our tests on over 100 crystals, our DFT code's and VASP's mean charges of an element differed by 0.01 e in the median, and by about 0.3 e at most, in perchlorates, where our DFT code's match a calculation with all the electrons."}, "notes": ["A Bader charge is not an oxidation state: in a salt it's usually smaller, and in an alloy it also counts how the atoms share the space.", "Our own script averages the atoms' charges, and gives any maximum of the density on a bond between two like atoms of a non-metal or metalloid to those atoms.", "Electrons between the atoms, as in an electride, count as an atom's unless the density has a maximum there.", "The values leave out spin–orbit coupling."], "structure": {"cell": {"a": 7.619, "b": 4.395, "c": 7.829, "beta": 108.88}, "sites": [["La", "2m", 0.2644, 0, 0.7807], ["La", "2n", 0.2446, 0.5, 0.2218], ["As", "1a", 0, 0, 0], ["P", "1e", 0.5, 0.5, 0], ["Te", "1f", 0, 0.5, 0.5], ["Te", "1g", 0.5, 0, 0.5]], "relaxed_in": "r²SCAN+rVV10", "starting_structure": "a calculated one from the Alexandria database"}, "values": {"mean_charges_e": {"La": 1.59, "As": -1.8, "P": -1.88, "Te": -1.35}, "mean_basin_volumes_Å3": {"La": 23.7, "As": 35.4, "P": 33.6, "Te": 42.2}}, "ground_state": {"method": "r²SCAN+rVV10", "program": "our DFT code", "energy_above_hull_meV_per_atom": 0, "magnetic_order": "none"}, "run_times": {"this_property": ["Our DFT code, r²SCAN+rVV10 single point with Bader charges (8 atoms, 384 k-points): 22 s on 16 vCPUs (AMD EPYC)."]}}